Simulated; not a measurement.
{"formula": "Cu2BS3", "space_group": "Cc", "property": "electric field gradients and quadrupole couplings", "method": {"name": "r²SCAN", "program": "dft", "known_error": "In our tests on 74 crystals, 83 quadrupole couplings of various elements lay typically 10% from the measured ones, and within 25% four times in five, though small ones can be far off."}, "notes": ["The gradients are for atoms at rest. Vzz is the tensor's principal value of largest size. A coupling is the size of eQVzz/h, for the isotope's tabulated quadrupole moment Q (Stone, IAEA, INDC(NDS)-0833, 2021). A site's number counts its element's sites in the structure's order."], "caution": "Some of these results are doubtful; see the notes after them.", "values": {"sites": {"Cu1": {"Vzz_1e21_V_per_m2": 2.37, "asymmetry": 0.42, "Vzz_axis": "at 14° to its shortest bond (to S)", "isotope": "63Cu", "quadrupole_coupling_size_MHz": 12.6, "highest_NQR_line_MHz": 6.49}, "Cu2": {"Vzz_1e21_V_per_m2": -1.51, "asymmetry": 0.94, "Vzz_axis": "towards a neighbouring S", "isotope": "63Cu", "quadrupole_coupling_size_MHz": 8.04, "highest_NQR_line_MHz": 4.57}, "B": {"Vzz_1e21_V_per_m2": 0.46, "asymmetry": 0.99, "isotope": "11B", "quadrupole_coupling_size_MHz": 0.448, "highest_NQR_line_MHz": 0.258}, "S1": {"Vzz_1e21_V_per_m2": 7.41, "asymmetry": 0.82, "isotope": "33S", "quadrupole_coupling_size_MHz": 12.4, "highest_NQR_line_MHz": 6.88}, "S2": {"Vzz_1e21_V_per_m2": 8.12, "asymmetry": 0.14, "isotope": "33S", "quadrupole_coupling_size_MHz": 13.6, "highest_NQR_line_MHz": 6.83}, "S3": {"Vzz_1e21_V_per_m2": -10.1, "asymmetry": 0.87, "isotope": "33S", "quadrupole_coupling_size_MHz": 16.9, "highest_NQR_line_MHz": 9.45}}}, "structure": {"cell": {"a": 6.035, "b": 10.742, "c": 5.873, "beta": 107.24}, "sites": [["Cu", "4a", 0, 0.0911, 0], ["Cu", "4a", -0.0001, 0.2518, 0.5003], ["B", "4a", 0.0122, 0.4249, 0.0125], ["S", "4a", 0.3428, 0.4193, 0.1058], ["S", "4a", 0.3894, 0.2235, 0.6057], ["S", "4a", 0.3974, 0.0683, 0.1546]], "relaxed_in": "r²SCAN", "starting_structure": "a guess, made by putting other elements into another crystal's structure, and relaxing or resizing it with learned potentials"}, "ground_state": {"method": "r²SCAN", "program": "dft", "energy_above_hull_meV_per_atom": 2, "magnetic_order": "none"}, "notes_on_the_results": {"notes": ["By Löwdin's projections, Cu1's d orbitals hold 9.68 electrons, and dxy + dx²−y² − (dxz + dyz)/2 − dz² is +0.04, with z along the axis of Vzz; Cu2's d orbitals hold 9.69 electrons, and dxy + dx²−y² − (dxz + dyz)/2 − dz² is −0.02, with z along the axis of Vzz. These counts move charge from anions to cations, so they compare only between sites with like neighbours, and to about 0.03 electron. A positive imbalance makes Vzz more positive, but uneven p orbitals, which aren't counted, often outweigh it.", "At B, S1, S2 and S3, a coarser mesh of k-points may change the gradient by up to a quarter, or by 0.04 × 10²¹ V/m² where it is small.", "Where the asymmetry is near 1, Vzz's sign and axis say little.", "The remaining notes are on the crystal's structure and ground state.", "An estimate puts this formula's other structure higher. It rests on a stored DFT result in the DFT code's r²SCAN+rVV10, shifted by a fit to the scale of the DFT code's r²SCAN. Only the shift depends on a structure that a learned potential relaxed."]}, "run_times": {"this_property": ["r²SCAN single point with electric field gradients, 2 runs (12 atoms): 24 s (525 k-points) and 41 s (1,080 k-points) on 16 vCPUs (AMD EPYC).", "r²SCAN single point (12 atoms, 525 k-points): 18 s on 16 vCPUs (AMD EPYC).", "Together these used 22 vCPU-minutes."]}}